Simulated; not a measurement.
{"material": "amorphous Al₀.₉B₀.₁O₀.₆N₀.₆ on GaN", "family": "amorphous insulators on GaN and silicon carbide", "design": {"channel": "GaN", "host": "Al", "guest": "B", "share": 0.1, "nitrogen": 0.5}, "what": "one periodic stack of amorphous Al₀.₉B₀.₁O₀.₆N₀.₆ and GaN(0001), with two interfaces", "formula": "Al58Ga120B6H18N162O42", "method": "Quenched from the melt with the learned potential PET-MAD, and partly relaxed in r²SCAN with the channel's inner planes held. The barriers use this stack's line-up, HSE06 edges for the channel, and dielectric-dependent PBE0 edges for the vibrating glass. The channel is two mirrored halves, whose backs are capped with hydrogen and face each other across a gap.", "check_against_measurements": {"summary": "Barriers for holes were compared with 18 photoemission values from three groups, mostly of simple oxides on GaN. A change of insulator within one group's values was 0.63 eV off, against 1.03 eV for predicting no change, but among the metal oxides alone it was hardly better than predicting no change. Barriers for electrons failed the same check (1.6 eV off, no better than no change), and oxynitrides, the interface's own dipole and the other properties are unchecked.", "properties": {"barrier for holes": {"bar": "missed, with an error in a change of 0.63 eV, where 0.5 was allowed and predicting no change gives 1.03", "least_change_taken_as_resolved": "0.65 eV"}}, "failed": {"barrier for electrons": "an error in a change of 1.63 eV, against a bar of 0.50 and 1.60 for predicting no change"}}, "known_limit": "Against 12 measured cases on GaN and SiC, ten of this method's conduction edges were within about 0.8 eV, as often high as low. MgO's was about 3 eV too low, and that of an oxide of Al and Ti 1.5 eV too high. So a change in the barrier for electrons between insulators was no better than predicting none.", "caveats": ["By our own rule, a cell is partly crystallised if its cations' strongest Bragg peak is over half a perfect crystal's. Glassy ones have 0.15 to 0.4 of it, and some lie between.", "The hybrid's gaps of these glasses can miss those of real films by about 2 eV either way. Silica's is 9.9 eV against a measured 8.9 (Afanas'ev and Stesmans, 2000), and MgO's barriers on GaN are 2.3 eV for holes and 0.1 for electrons, against a measured 1.2 and 2.8 (Supardan and colleagues, 2019)."], "against_photoemission": "This very pair wasn't compared. In the check's Al₂O₃ on GaN, the insulator's conduction edge over the channel's valence edge is 0.13 eV above the median of 3 series of measurements (whose values span 0.8 eV), and the barrier for holes is within 0.1 eV of the median of 2 series of measurements (whose values span 0.8 eV). Nitrogen moves the valence edge, and this design may miss by another amount.", "quench_ps": 13.8, "partly_crystallised": false, "strongest_bragg_peak_of_the_cations": 0.217, "barriers_ev": {"electrons": 1.701, "holes": 0.125}, "r2scan_gap_at_one_k_point_ev": 1.005, "largest_force_left_ev_angstrom": 0.052, "structure_from_learned_potential": {"lattice_angstrom": [[9.567, 5.524, 0.0], [-9.567, 5.524, 0.0], [0.0, 0.0, 46.328]], "sites_fractional": [["Ga", 0.994, 0.4969, 0.6022], ["Ga", 0.1625, 0.8309, 0.6032], ["Ga", 0.9896, 0.9926, 0.6086], ["Ga", 0.1653, 0.3375, 0.6089], ["Ga", 0.332, 0.6715, 0.6063], ["Ga", 0.3246, 0.1662, 0.6036], ["Ga", 0.4993, 0.5016, 0.6079], ["Ga", 0.658, 0.8302, 0.6091], ["Ga", 0.4936, 0.0013, 0.6053], ["Ga", 0.6643, 0.3323, 0.5999], ["Ga", 0.8294, 0.6661, 0.6044], ["Ga", 0.8354, 0.1661, 0.6064], ["N", 0.1638, 0.6657, 0.5907], ["N", 0.3275, 0.0005, 0.5912], ["N", 0.1544, 0.1645, 0.5928], ["N", 0.3336, 0.5025, 0.5931], ["N", 0.4982, 0.8357, 0.5919], ["N", 0.4939, 0.3331, 0.5914], ["N", 0.6623, 0.6675, 0.5927], ["N", 0.8265, 0.9942, 0.5933], ["N", 0.6662, 0.1642, 0.5909], ["N", 0.8306, 0.5027, 0.5897], ["N", 0.9956, 0.8323, 0.5917], ["N", 0.9996, 0.3316, 0.5915], ["Ga", 0.1674, 0.6668, 0.5489], ["Ga", 0.3333, 0.0003, 0.549], ["Ga", 0.1634, 0.1664, 0.5503], ["Ga", 0.3331, 0.5, 0.5506], ["Ga", 0.5004, 0.8333, 0.55], ["Ga", 0.4982, 0.334, 0.5491], ["Ga", 0.6652, 0.6671, 0.5502], ["Ga", 0.8322, 0.9986, 0.5507], ["Ga", 0.6671, 0.165, 0.5491], ["Ga", 0.8339, 0.5014, 0.5481], ["Ga", 0.9993, 0.834, 0.5494], ["Ga", 0.0004, 0.3321, 0.5496], ["N", 0.0, 0.5, 0.5358], ["N", 0.1667, 0.8333, 0.5358], ["N", 0.0, 0.0, 0.5358], ["N", 0.1667, 0.3333, 0.5358], ["N", 0.3333, 0.6667, 0.5358], ["N", 0.3333, 0.1667, 0.5358], ["N", 0.5, 0.5, 0.5358], ["N", 0.6667, 0.8333, 0.5358], ["N", 0.5, 0.0, 0.5358], ["N", 0.6667, 0.3333, 0.5358], ["N", 0.8333, 0.6667, 0.5358], ["N", 0.8333, 0.1667, 0.5358], ["Ga", 0.0, 0.5, 0.4935], ["Ga", 0.1667, 0.8333, 0.4935], ["Ga", 0.0, 0.0, 0.4935], ["Ga", 0.1667, 0.3333, 0.4935], ["Ga", 0.3333, 0.6667, 0.4935], ["Ga", 0.3333, 0.1667, 0.4935], ["Ga", 0.5, 0.5, 0.4935], ["Ga", 0.6667, 0.8333, 0.4935], ["Ga", 0.5, 0.0, 0.4935], ["Ga", 0.6667, 0.3333, 0.4935], ["Ga", 0.8333, 0.6667, 0.4935], ["Ga", 0.8333, 0.1667, 0.4935], ["N", 0.1667, 0.6667, 0.4797], ["N", 0.3333, 1.0, 0.4797], ["N", 0.1667, 0.1667, 0.4797], ["N", 0.3333, 0.5, 0.4797], ["N", 0.5, 0.8333, 0.4797], ["N", 0.5, 0.3333, 0.4797], ["N", 0.6667, 0.6667, 0.4797], ["N", 0.8333, 1.0, 0.4797], ["N", 0.6667, 0.1667, 0.4797], ["N", 0.8333, 0.5, 0.4797], ["N", 0.0, 0.8333, 0.4797], ["N", 1.0, 0.3333, 0.4797], ["Ga", 0.1667, 0.6667, 0.4374], ["Ga", 0.3333, 1.0, 0.4374], ["Ga", 0.1667, 0.1667, 0.4374], ["Ga", 0.3333, 0.5, 0.4374], ["Ga", 0.5, 0.8333, 0.4374], ["Ga", 0.5, 0.3333, 0.4374], ["Ga", 0.6667, 0.6667, 0.4374], ["Ga", 0.8333, 1.0, 0.4374], ["Ga", 0.6667, 0.1667, 0.4374], ["Ga", 0.8333, 0.5, 0.4374], ["Ga", 0.0, 0.8333, 0.4374], ["Ga", 1.0, 0.3333, 0.4374], ["N", 0.0, 0.5, 0.4236], ["N", 0.1667, 0.8333, 0.4236], ["N", 0.0, 0.0, 0.4236], ["N", 0.1667, 0.3333, 0.4236], ["N", 0.3333, 0.6667, 0.4236], ["N", 0.3333, 0.1667, 0.4236], ["N", 0.5, 0.5, 0.4236], ["N", 0.6667, 0.8333, 0.4236], ["N", 0.5, 0.0, 0.4236], ["N", 0.6667, 0.3333, 0.4236], ["N", 0.8333, 0.6667, 0.4236], ["N", 0.8333, 0.1667, 0.4236], ["Ga", 0.0, 0.5, 0.3814], ["Ga", 0.1667, 0.8333, 0.3814], ["Ga", 0.0, 0.0, 0.3814], ["Ga", 0.1667, 0.3333, 0.3814], ["Ga", 0.3333, 0.6667, 0.3814], ["Ga", 0.3333, 0.1667, 0.3814], ["Ga", 0.5, 0.5, 0.3814], ["Ga", 0.6667, 0.8333, 0.3814], ["Ga", 0.5, 0.0, 0.3814], ["Ga", 0.6667, 0.3333, 0.3814], ["Ga", 0.8333, 0.6667, 0.3814], ["Ga", 0.8333, 0.1667, 0.3814], ["N", 0.1667, 0.6667, 0.3676], ["N", 0.3333, 1.0, 0.3676], ["N", 0.1667, 0.1667, 0.3676], ["N", 0.3333, 0.5, 0.3676], ["N", 0.5, 0.8333, 0.3676], ["N", 0.5, 0.3333, 0.3676], ["N", 0.6667, 0.6667, 0.3676], ["N", 0.8333, 1.0, 0.3676], ["N", 0.6667, 0.1667, 0.3676], ["N", 0.8333, 0.5, 0.3676], ["N", 0.0, 0.8333, 0.3676], ["N", 1.0, 0.3333, 0.3676], ["H", 0.3333, 1.0, 0.3456], ["H", 0.1667, 0.1667, 0.3456], ["H", 0.3333, 0.5, 0.3456], ["H", 0.5, 0.8333, 0.3456], ["H", 0.6667, 0.6667, 0.3456], ["H", 0.6667, 0.1667, 0.3456], ["H", 0.8333, 0.5, 0.3456], ["H", 0.0, 0.8333, 0.3456], ["H", 1.0, 0.3333, 0.3456], ["Ga", 0.0079, 0.5084, 0.9995], ["Ga", 0.176, 0.8364, 0.9999], ["Ga", 0.0118, 0.0068, 1.0], ["Ga", 0.1749, 0.3394, 0.9995], ["Ga", 0.3424, 0.6711, 0.9996], ["Ga", 0.3389, 0.1671, 0.0037], ["Ga", 0.5046, 0.4979, 0.999], ["Ga", 0.6737, 0.8396, 0.9976], ["Ga", 0.5047, 0.9998, 0.0046], ["Ga", 0.6714, 0.3431, 0.0023], ["Ga", 0.8464, 0.6773, 0.9952], ["Ga", 0.8341, 0.1717, 0.0003], ["N", 0.1747, 0.6701, 0.0143], ["N", 0.3386, 0.0007, 0.016], ["N", 0.173, 0.1732, 0.0142], ["N", 0.3407, 0.503, 0.0136], ["N", 0.5092, 0.8351, 0.0147], ["N", 0.5034, 0.3368, 0.0154], ["N", 0.6732, 0.6703, 0.0103], ["N", 0.8411, 0.0053, 0.0121], ["N", 0.67, 0.1724, 0.0148], ["N", 0.8406, 0.5091, 0.0131], ["N", 0.0085, 0.8399, 0.0135], ["N", 0.0047, 0.337, 0.0133], ["Ga", 0.1678, 0.6672, 0.056], ["Ga", 0.3329, 0.9991, 0.0574], ["Ga", 0.1666, 0.1675, 0.0564], ["Ga", 0.3344, 0.5003, 0.0558], ["Ga", 0.501, 0.8322, 0.0565], ["Ga", 0.5006, 0.3346, 0.057], ["Ga", 0.6682, 0.6673, 0.0544], ["Ga", 0.8342, 0.0002, 0.0554], ["Ga", 0.6676, 0.1679, 0.0569], ["Ga", 0.8353, 0.5026, 0.0555], ["Ga", 0.0007, 0.8335, 0.0555], ["Ga", 0.001, 0.3343, 0.0557], ["N", 0.0, 0.5, 0.0699], ["N", 0.1667, 0.8333, 0.0699], ["N", 0.0, 0.0, 0.0699], ["N", 0.1667, 0.3333, 0.0699], ["N", 0.3333, 0.6667, 0.0699], ["N", 0.3333, 0.1667, 0.0699], ["N", 0.5, 0.5, 0.0699], ["N", 0.6667, 0.8333, 0.0699], ["N", 0.5, 0.0, 0.0699], ["N", 0.6667, 0.3333, 0.0699], ["N", 0.8333, 0.6667, 0.0699], ["N", 0.8333, 0.1667, 0.0699], ["Ga", 0.0, 0.5, 0.1121], ["Ga", 0.1667, 0.8333, 0.1121], ["Ga", 0.0, 0.0, 0.1121], ["Ga", 0.1667, 0.3333, 0.1121], ["Ga", 0.3333, 0.6667, 0.1121], ["Ga", 0.3333, 0.1667, 0.1121], ["Ga", 0.5, 0.5, 0.1121], ["Ga", 0.6667, 0.8333, 0.1121], ["Ga", 0.5, 0.0, 0.1121], ["Ga", 0.6667, 0.3333, 0.1121], ["Ga", 0.8333, 0.6667, 0.1121], ["Ga", 0.8333, 0.1667, 0.1121], ["N", 0.1667, 0.6667, 0.1259], ["N", 0.3333, 1.0, 0.1259], ["N", 0.1667, 0.1667, 0.1259], ["N", 0.3333, 0.5, 0.1259], ["N", 0.5, 0.8333, 0.1259], ["N", 0.5, 0.3333, 0.1259], ["N", 0.6667, 0.6667, 0.1259], ["N", 0.8333, 1.0, 0.1259], ["N", 0.6667, 0.1667, 0.1259], ["N", 0.8333, 0.5, 0.1259], ["N", 0.0, 0.8333, 0.1259], ["N", 1.0, 0.3333, 0.1259], ["Ga", 0.1667, 0.6667, 0.1682], ["Ga", 0.3333, 1.0, 0.1682], ["Ga", 0.1667, 0.1667, 0.1682], ["Ga", 0.3333, 0.5, 0.1682], ["Ga", 0.5, 0.8333, 0.1682], ["Ga", 0.5, 0.3333, 0.1682], ["Ga", 0.6667, 0.6667, 0.1682], ["Ga", 0.8333, 1.0, 0.1682], ["Ga", 0.6667, 0.1667, 0.1682], ["Ga", 0.8333, 0.5, 0.1682], ["Ga", 0.0, 0.8333, 0.1682], ["Ga", 1.0, 0.3333, 0.1682], ["N", 0.0, 0.5, 0.182], ["N", 0.1667, 0.8333, 0.182], ["N", 0.0, 0.0, 0.182], ["N", 0.1667, 0.3333, 0.182], ["N", 0.3333, 0.6667, 0.182], ["N", 0.3333, 0.1667, 0.182], ["N", 0.5, 0.5, 0.182], ["N", 0.6667, 0.8333, 0.182], ["N", 0.5, 0.0, 0.182], ["N", 0.6667, 0.3333, 0.182], ["N", 0.8333, 0.6667, 0.182], ["N", 0.8333, 0.1667, 0.182], ["Ga", 0.0, 0.5, 0.2242], ["Ga", 0.1667, 0.8333, 0.2242], ["Ga", 0.0, 0.0, 0.2242], ["Ga", 0.1667, 0.3333, 0.2242], ["Ga", 0.3333, 0.6667, 0.2242], ["Ga", 0.3333, 0.1667, 0.2242], ["Ga", 0.5, 0.5, 0.2242], ["Ga", 0.6667, 0.8333, 0.2242], ["Ga", 0.5, 0.0, 0.2242], ["Ga", 0.6667, 0.3333, 0.2242], ["Ga", 0.8333, 0.6667, 0.2242], ["Ga", 0.8333, 0.1667, 0.2242], ["N", 0.1667, 0.6667, 0.2381], ["N", 0.3333, 1.0, 0.2381], ["N", 0.1667, 0.1667, 0.2381], ["N", 0.3333, 0.5, 0.2381], ["N", 0.5, 0.8333, 0.2381], ["N", 0.5, 0.3333, 0.2381], ["N", 0.6667, 0.6667, 0.2381], ["N", 0.8333, 1.0, 0.2381], ["N", 0.6667, 0.1667, 0.2381], ["N", 0.8333, 0.5, 0.2381], ["N", 0.0, 0.8333, 0.2381], ["N", 1.0, 0.3333, 0.2381], ["H", 0.3333, 1.0, 0.2601], ["H", 0.1667, 0.1667, 0.2601], ["H", 0.3333, 0.5, 0.2601], ["H", 0.5, 0.8333, 0.2601], ["H", 0.6667, 0.6667, 0.2601], ["H", 0.6667, 0.1667, 0.2601], ["H", 0.8333, 0.5, 0.2601], ["H", 0.0, 0.8333, 0.2601], ["H", 1.0, 0.3333, 0.2601], ["N", 0.6522, 0.9914, 0.9081], ["N", 0.6563, 0.8994, 0.754], ["N", 0.5095, 0.4845, 0.6504], ["N", 0.514, 0.1596, 0.9225], ["B", 0.9242, 0.7166, 0.7555], ["O", 0.7395, 0.7742, 0.8925], ["O", 0.8945, 0.2969, 0.6991], ["N", 0.0268, 0.5126, 0.9578], ["O", 0.4192, 0.3227, 0.8081], ["N", 0.1691, 0.5775, 0.7588], ["O", 0.2886, 0.1589, 0.6437], ["Al", 0.8259, 0.0031, 0.6647], ["Al", 0.6347, 0.2233, 0.8202], ["N", 0.9307, 0.4525, 0.7857], ["N", 0.759, 0.1767, 0.7978], ["Al", 0.7431, 0.2934, 0.7665], ["O", 0.4986, 0.4673, 0.8645], ["Al", 0.9789, 0.2214, 0.8875], ["Al", 0.9383, 0.5916, 0.9385], ["Al", 0.4651, 0.3174, 0.7698], ["N", 0.3496, 0.8109, 0.9122], ["O", 0.6248, 0.6371, 0.8143], ["N", 0.0241, 0.685, 0.758], ["Al", 0.3643, 0.0104, 0.9459], ["Al", 0.6498, 0.1849, 0.9488], ["Al", 0.5576, 0.4623, 0.8285], ["O", 0.6805, 0.3348, 0.6398], ["Al", 0.4962, 0.7015, 0.8248], ["Al", 0.236, 0.1476, 0.7164], ["Al", 0.0544, 0.8697, 0.9438], ["O", 0.3252, 0.1678, 0.7521], ["O", 0.3611, 0.3104, 0.6986], ["Al", 0.5083, 0.8516, 0.9389], ["Al", 0.2578, 0.0921, 0.886], ["O", 0.1404, 0.8062, 0.8536], ["O", 0.1495, 0.8256, 0.6443], ["B", 0.2116, 0.0432, 0.7646], ["Al", 0.2266, 0.6113, 0.7195], ["O", 0.4473, 0.6712, 0.7621], ["O", 0.0601, 0.2838, 0.8198], ["Al", 0.1564, 0.9863, 0.6591], ["Al", 0.7461, 0.316, 0.7096], ["O", 0.4524, 0.0857, 0.8201], ["O", 0.7032, 0.1708, 0.7367], ["N", 0.1286, 0.5371, 0.6872], ["N", 0.2276, 0.7883, 0.8035], ["N", 0.1543, 0.3114, 0.8712], ["Al", 0.2934, 0.532, 0.7773], ["N", 0.1719, 0.3453, 0.9568], ["Al", 0.7131, 0.9088, 0.8787], ["N", 0.2678, 0.3869, 0.7541], ["Al", 0.393, 0.451, 0.7236], ["N", 0.8936, 0.7076, 0.9556], ["O", 0.8924, 0.0678, 0.8648], ["Al", 0.5644, 0.6538, 0.6741], ["Al", 0.4376, 0.0453, 0.6828], ["Al", 0.573, 0.638, 0.8841], ["Al", 0.8748, 0.7776, 0.6714], ["N", 0.3057, 0.2424, 0.9129], ["Al", 0.7906, 0.0379, 0.9364], ["Al", 0.0309, 0.5308, 0.8799], ["O", 0.2346, 0.7744, 0.7209], ["O", 0.0016, 0.5021, 0.6419], ["Al", 0.5355, 0.073, 0.8905], ["O", 0.3606, 0.0116, 0.8781], ["Al", 0.3178, 0.1383, 0.82], ["Al", 0.2768, 0.5385, 0.6686], ["N", 0.1007, 0.1984, 0.7199], ["O", 0.3457, 0.1479, 0.964], ["Al", 0.6725, 0.1797, 0.654], ["Al", 0.7126, 0.5409, 0.7267], ["Al", 0.8757, 0.536, 0.8155], ["O", 0.1457, 0.9451, 0.9097], ["Al", 0.4174, 0.9314, 0.7997], ["B", 0.782, 0.2718, 0.8752], ["O", 0.1269, 0.9627, 0.7418], ["O", 0.6023, 0.1989, 0.6878], ["Al", 0.148, 0.1835, 0.9382], ["Al", 0.4919, 0.8575, 0.6618], ["Al", 0.9507, 0.2934, 0.7932], ["Al", 0.2108, 0.6952, 0.9409], ["N", 0.3623, 0.676, 0.9587], ["O", 0.8047, 0.6411, 0.6452], ["Al", 0.1123, 0.8609, 0.8178], ["Al", 0.5648, 0.9867, 0.7349], ["N", 0.204, 0.8491, 0.959], ["Al", 0.1457, 0.8628, 0.7137], ["Al", 0.1385, 0.663, 0.6584], ["B", 0.1314, 0.2829, 0.7449], ["Al", 0.3308, 0.3835, 0.8878], ["N", 0.6447, 0.8291, 0.6523], ["O", 0.4672, 0.4473, 0.9586], ["O", 0.4936, 0.9278, 0.6982], ["N", 0.8063, 0.727, 0.7539], ["Al", 0.2053, 0.8349, 0.8905], ["Al", 0.4657, 0.2893, 0.9411], ["Al", 0.3291, 0.3226, 0.6614], ["N", 0.3221, 0.5506, 0.8161], ["Al", 0.354, 0.5111, 0.945], ["O", 0.92, 0.7204, 0.812], ["Al", 0.0025, 0.3634, 0.6664], ["O", 0.9866, 0.5398, 0.8424], ["Al", 0.6725, 0.4708, 0.6579], ["N", 0.9054, 0.3406, 0.8897], ["N", 0.263, 0.0215, 0.6922], ["Al", 0.7526, 0.8448, 0.7284], ["N", 0.4054, 0.5904, 0.6987], ["N", 0.062, 0.6571, 0.9086], ["N", 0.97, 0.9558, 0.6513], ["N", 0.4197, 0.9344, 0.7603], ["O", 0.5125, 0.0012, 0.963], ["N", 0.3268, 0.6996, 0.6471], ["O", 0.6443, 0.3332, 0.9623], ["O", 0.0534, 0.0217, 0.9588], ["N", 0.5385, 0.8544, 0.802], ["Al", 0.1922, 0.4398, 0.8417], ["Al", 0.1755, 0.6792, 0.8356], ["Al", 0.0007, 0.3386, 0.9504], ["O", 0.6989, 0.425, 0.8267], ["O", 0.7253, 0.467, 0.6929], ["O", 0.5928, 0.2778, 0.7818], ["B", 0.5306, 0.8048, 0.771], ["N", 0.1933, 0.0965, 0.8494], ["N", 0.5332, 0.7631, 0.8627], ["N", 0.6626, 0.1967, 0.8615], ["N", 0.4049, 0.557, 0.9065], ["N", 0.1885, 0.0177, 0.7938], ["Al", 0.2403, 0.7802, 0.7618], ["O", 0.7131, 0.6998, 0.6989], ["Al", 0.0641, 0.1515, 0.8444], ["O", 0.9752, 0.1477, 0.9218], ["N", 0.5037, 0.0183, 0.646], ["Al", 0.7915, 0.7602, 0.7976], ["N", 0.8386, 0.1734, 0.6483], ["O", 0.5407, 0.4575, 0.7427], ["Al", 0.7217, 0.9922, 0.7922], ["O", 0.9961, 0.7722, 0.6935], ["N", 0.1841, 0.3623, 0.6508], ["O", 0.6762, 0.882, 0.9574], ["B", 0.0338, 0.5605, 0.7668], ["Al", 0.3708, 0.6903, 0.8864], ["O", 0.8332, 0.9311, 0.8036], ["N", 0.2096, 0.5906, 0.8655], ["O", 0.9965, 0.2551, 0.7578], ["N", 0.8195, 0.1933, 0.9585], ["N", 0.8191, 0.9923, 0.7041], ["Al", 0.92, 0.1679, 0.7196], ["O", 0.7711, 0.4254, 0.7402]]}, "structure_after_r2scan": {"lattice_angstrom": [[9.567, 5.524, 0.0], [-9.567, 5.524, 0.0], [0.0, 0.0, 46.328]], "sites_fractional": [["Ga", 0.9935, 0.4958, 0.6025], ["Ga", 0.1621, 0.8296, 0.6034], ["Ga", 0.9888, 0.9911, 0.6088], ["Ga", 0.1654, 0.3373, 0.6092], ["Ga", 0.3308, 0.6703, 0.6068], ["Ga", 0.3238, 0.165, 0.6038], ["Ga", 0.4994, 0.4997, 0.6078], ["Ga", 0.6565, 0.8287, 0.6091], ["Ga", 0.4932, 0.9999, 0.6057], ["Ga", 0.6639, 0.3304, 0.6002], ["Ga", 0.8289, 0.6649, 0.6046], ["Ga", 0.835, 0.1649, 0.6066], ["N", 0.1631, 0.6646, 0.5908], ["N", 0.3272, 0.9996, 0.5913], ["N", 0.1541, 0.1639, 0.5928], ["N", 0.3337, 0.5021, 0.5933], ["N", 0.4969, 0.8344, 0.592], ["N", 0.4936, 0.3312, 0.5914], ["N", 0.6623, 0.6666, 0.5926], ["N", 0.826, 0.9929, 0.5933], ["N", 0.6657, 0.1627, 0.5909], ["N", 0.8299, 0.5013, 0.5899], ["N", 0.9952, 0.831, 0.5917], ["N", 0.9994, 0.331, 0.5916], ["Ga", 0.1674, 0.6667, 0.5491], ["Ga", 0.3333, 0.0003, 0.5492], ["Ga", 0.1632, 0.1664, 0.5505], ["Ga", 0.3332, 0.5001, 0.5508], ["Ga", 0.5003, 0.8333, 0.5502], ["Ga", 0.4982, 0.3337, 0.5492], ["Ga", 0.6653, 0.6671, 0.5503], ["Ga", 0.8321, 0.9983, 0.5508], ["Ga", 0.667, 0.1648, 0.5492], ["Ga", 0.8339, 0.5014, 0.5484], ["Ga", 0.9992, 0.8338, 0.5496], ["Ga", 0.0006, 0.3321, 0.5498], ["N", 0.0, 0.5, 0.5358], ["N", 0.1667, 0.8333, 0.5358], ["N", 0.0, 0.0, 0.5358], ["N", 0.1667, 0.3333, 0.5358], ["N", 0.3333, 0.6667, 0.5358], ["N", 0.3333, 0.1667, 0.5358], ["N", 0.5, 0.5, 0.5358], ["N", 0.6667, 0.8333, 0.5358], ["N", 0.5, 0.0, 0.5358], ["N", 0.6667, 0.3333, 0.5358], ["N", 0.8333, 0.6667, 0.5358], ["N", 0.8333, 0.1667, 0.5358], ["Ga", 0.0, 0.5, 0.4935], ["Ga", 0.1667, 0.8333, 0.4935], ["Ga", 0.0, 0.0, 0.4935], ["Ga", 0.1667, 0.3333, 0.4935], ["Ga", 0.3333, 0.6667, 0.4935], ["Ga", 0.3333, 0.1667, 0.4935], ["Ga", 0.5, 0.5, 0.4935], ["Ga", 0.6667, 0.8333, 0.4935], ["Ga", 0.5, 0.0, 0.4935], ["Ga", 0.6667, 0.3333, 0.4935], ["Ga", 0.8333, 0.6667, 0.4935], ["Ga", 0.8333, 0.1667, 0.4935], ["N", 0.1667, 0.6667, 0.4797], ["N", 0.3333, 1.0, 0.4797], ["N", 0.1667, 0.1667, 0.4797], ["N", 0.3333, 0.5, 0.4797], ["N", 0.5, 0.8333, 0.4797], ["N", 0.5, 0.3333, 0.4797], ["N", 0.6667, 0.6667, 0.4797], ["N", 0.8333, 1.0, 0.4797], ["N", 0.6667, 0.1667, 0.4797], ["N", 0.8333, 0.5, 0.4797], ["N", 0.0, 0.8333, 0.4797], ["N", 1.0, 0.3333, 0.4797], ["Ga", 0.1667, 0.6667, 0.4374], ["Ga", 0.3333, 1.0, 0.4374], ["Ga", 0.1667, 0.1667, 0.4374], ["Ga", 0.3333, 0.5, 0.4374], ["Ga", 0.5, 0.8333, 0.4374], ["Ga", 0.5, 0.3333, 0.4374], ["Ga", 0.6667, 0.6667, 0.4374], ["Ga", 0.8333, 1.0, 0.4374], ["Ga", 0.6667, 0.1667, 0.4374], ["Ga", 0.8333, 0.5, 0.4374], ["Ga", 0.0, 0.8333, 0.4374], ["Ga", 1.0, 0.3333, 0.4374], ["N", 0.0, 0.5, 0.4236], ["N", 0.1667, 0.8333, 0.4236], ["N", 0.0, 0.0, 0.4236], ["N", 0.1667, 0.3333, 0.4236], ["N", 0.3333, 0.6667, 0.4236], ["N", 0.3333, 0.1667, 0.4236], ["N", 0.5, 0.5, 0.4236], ["N", 0.6667, 0.8333, 0.4236], ["N", 0.5, 0.0, 0.4236], ["N", 0.6667, 0.3333, 0.4236], ["N", 0.8333, 0.6667, 0.4236], ["N", 0.8333, 0.1667, 0.4236], ["Ga", 0.0, 0.5, 0.3814], ["Ga", 0.1667, 0.8333, 0.3814], ["Ga", 0.0, 0.0, 0.3814], ["Ga", 0.1667, 0.3333, 0.3814], ["Ga", 0.3333, 0.6667, 0.3814], ["Ga", 0.3333, 0.1667, 0.3814], ["Ga", 0.5, 0.5, 0.3814], ["Ga", 0.6667, 0.8333, 0.3814], ["Ga", 0.5, 0.0, 0.3814], ["Ga", 0.6667, 0.3333, 0.3814], ["Ga", 0.8333, 0.6667, 0.3814], ["Ga", 0.8333, 0.1667, 0.3814], ["N", 0.1667, 0.6667, 0.3676], ["N", 0.3333, 1.0, 0.3676], ["N", 0.1667, 0.1667, 0.3676], ["N", 0.3333, 0.5, 0.3676], ["N", 0.5, 0.8333, 0.3676], ["N", 0.5, 0.3333, 0.3676], ["N", 0.6667, 0.6667, 0.3676], ["N", 0.8333, 1.0, 0.3676], ["N", 0.6667, 0.1667, 0.3676], ["N", 0.8333, 0.5, 0.3676], ["N", 0.0, 0.8333, 0.3676], ["N", 1.0, 0.3333, 0.3676], ["H", 0.3333, 1.0, 0.3456], ["H", 0.1667, 0.1667, 0.3456], ["H", 0.3333, 0.5, 0.3456], ["H", 0.5, 0.8333, 0.3456], ["H", 0.6667, 0.6667, 0.3456], ["H", 0.6667, 0.1667, 0.3456], ["H", 0.8333, 0.5, 0.3456], ["H", 0.0, 0.8333, 0.3456], ["H", 1.0, 0.3333, 0.3456], ["Ga", 0.0063, 0.5052, 1.0], ["Ga", 0.1746, 0.834, 0.9998], ["Ga", 0.0103, 0.0037, 0.0001], ["Ga", 0.1719, 0.3359, 0.9991], ["Ga", 0.3406, 0.668, 0.9994], ["Ga", 0.3377, 0.165, 0.0036], ["Ga", 0.502, 0.4944, 0.9986], ["Ga", 0.6714, 0.8367, 0.9975], ["Ga", 0.5026, 0.9969, 0.0044], ["Ga", 0.6702, 0.3407, 0.002], ["Ga", 0.8443, 0.6743, 0.9953], ["Ga", 0.8318, 0.1683, 0.0002], ["N", 0.1737, 0.6679, 0.0143], ["N", 0.3373, 0.9986, 0.016], ["N", 0.1718, 0.1709, 0.0141], ["N", 0.3384, 0.4995, 0.0135], ["N", 0.5073, 0.8327, 0.0147], ["N", 0.5026, 0.3347, 0.0153], ["N", 0.6707, 0.6673, 0.0103], ["N", 0.8395, 0.0024, 0.0122], ["N", 0.6681, 0.1696, 0.0147], ["N", 0.839, 0.5064, 0.0133], ["N", 0.0071, 0.8373, 0.0137], ["N", 0.0027, 0.3335, 0.0134], ["Ga", 0.1678, 0.6671, 0.0559], ["Ga", 0.3328, 0.9989, 0.0572], ["Ga", 0.1666, 0.1676, 0.0563], ["Ga", 0.334, 0.4998, 0.0556], ["Ga", 0.5008, 0.8319, 0.0564], ["Ga", 0.5005, 0.3344, 0.0568], ["Ga", 0.6677, 0.6668, 0.0543], ["Ga", 0.834, 0.9999, 0.0553], ["Ga", 0.6673, 0.1677, 0.0567], ["Ga", 0.835, 0.5023, 0.0555], ["Ga", 0.0006, 0.8332, 0.0555], ["Ga", 0.0008, 0.3338, 0.0557], ["N", 0.0, 0.5, 0.0699], ["N", 0.1667, 0.8333, 0.0699], ["N", 0.0, 0.0, 0.0699], ["N", 0.1667, 0.3333, 0.0699], ["N", 0.3333, 0.6667, 0.0699], ["N", 0.3333, 0.1667, 0.0699], ["N", 0.5, 0.5, 0.0699], ["N", 0.6667, 0.8333, 0.0699], ["N", 0.5, 0.0, 0.0699], ["N", 0.6667, 0.3333, 0.0699], ["N", 0.8333, 0.6667, 0.0699], ["N", 0.8333, 0.1667, 0.0699], ["Ga", 0.0, 0.5, 0.1121], ["Ga", 0.1667, 0.8333, 0.1121], ["Ga", 0.0, 0.0, 0.1121], ["Ga", 0.1667, 0.3333, 0.1121], ["Ga", 0.3333, 0.6667, 0.1121], ["Ga", 0.3333, 0.1667, 0.1121], ["Ga", 0.5, 0.5, 0.1121], ["Ga", 0.6667, 0.8333, 0.1121], ["Ga", 0.5, 0.0, 0.1121], ["Ga", 0.6667, 0.3333, 0.1121], ["Ga", 0.8333, 0.6667, 0.1121], ["Ga", 0.8333, 0.1667, 0.1121], ["N", 0.1667, 0.6667, 0.1259], ["N", 0.3333, 1.0, 0.1259], ["N", 0.1667, 0.1667, 0.1259], ["N", 0.3333, 0.5, 0.1259], ["N", 0.5, 0.8333, 0.1259], ["N", 0.5, 0.3333, 0.1259], ["N", 0.6667, 0.6667, 0.1259], ["N", 0.8333, 1.0, 0.1259], ["N", 0.6667, 0.1667, 0.1259], ["N", 0.8333, 0.5, 0.1259], ["N", 0.0, 0.8333, 0.1259], ["N", 1.0, 0.3333, 0.1259], ["Ga", 0.1667, 0.6667, 0.1682], ["Ga", 0.3333, 1.0, 0.1682], ["Ga", 0.1667, 0.1667, 0.1682], ["Ga", 0.3333, 0.5, 0.1682], ["Ga", 0.5, 0.8333, 0.1682], ["Ga", 0.5, 0.3333, 0.1682], ["Ga", 0.6667, 0.6667, 0.1682], ["Ga", 0.8333, 1.0, 0.1682], ["Ga", 0.6667, 0.1667, 0.1682], ["Ga", 0.8333, 0.5, 0.1682], ["Ga", 0.0, 0.8333, 0.1682], ["Ga", 1.0, 0.3333, 0.1682], ["N", 0.0, 0.5, 0.182], ["N", 0.1667, 0.8333, 0.182], ["N", 0.0, 0.0, 0.182], ["N", 0.1667, 0.3333, 0.182], ["N", 0.3333, 0.6667, 0.182], ["N", 0.3333, 0.1667, 0.182], ["N", 0.5, 0.5, 0.182], ["N", 0.6667, 0.8333, 0.182], ["N", 0.5, 0.0, 0.182], ["N", 0.6667, 0.3333, 0.182], ["N", 0.8333, 0.6667, 0.182], ["N", 0.8333, 0.1667, 0.182], ["Ga", 0.0, 0.5, 0.2242], ["Ga", 0.1667, 0.8333, 0.2242], ["Ga", 0.0, 0.0, 0.2242], ["Ga", 0.1667, 0.3333, 0.2242], ["Ga", 0.3333, 0.6667, 0.2242], ["Ga", 0.3333, 0.1667, 0.2242], ["Ga", 0.5, 0.5, 0.2242], ["Ga", 0.6667, 0.8333, 0.2242], ["Ga", 0.5, 0.0, 0.2242], ["Ga", 0.6667, 0.3333, 0.2242], ["Ga", 0.8333, 0.6667, 0.2242], ["Ga", 0.8333, 0.1667, 0.2242], ["N", 0.1667, 0.6667, 0.2381], ["N", 0.3333, 1.0, 0.2381], ["N", 0.1667, 0.1667, 0.2381], ["N", 0.3333, 0.5, 0.2381], ["N", 0.5, 0.8333, 0.2381], ["N", 0.5, 0.3333, 0.2381], ["N", 0.6667, 0.6667, 0.2381], ["N", 0.8333, 1.0, 0.2381], ["N", 0.6667, 0.1667, 0.2381], ["N", 0.8333, 0.5, 0.2381], ["N", 0.0, 0.8333, 0.2381], ["N", 1.0, 0.3333, 0.2381], ["H", 0.3333, 1.0, 0.2601], ["H", 0.1667, 0.1667, 0.2601], ["H", 0.3333, 0.5, 0.2601], ["H", 0.5, 0.8333, 0.2601], ["H", 0.6667, 0.6667, 0.2601], ["H", 0.6667, 0.1667, 0.2601], ["H", 0.8333, 0.5, 0.2601], ["H", 0.0, 0.8333, 0.2601], ["H", 1.0, 0.3333, 0.2601], ["N", 0.6449, 0.9829, 0.9084], ["N", 0.6493, 0.8949, 0.7544], ["N", 0.5105, 0.4805, 0.6499], ["N", 0.5106, 0.1555, 0.9227], ["B", 0.92, 0.7156, 0.7566], ["O", 0.7295, 0.7637, 0.8929], ["O", 0.8886, 0.2931, 0.699], ["N", 0.0238, 0.5081, 0.9587], ["O", 0.4112, 0.3159, 0.808], ["N", 0.1613, 0.5737, 0.7607], ["O", 0.287, 0.1574, 0.6438], ["Al", 0.8233, 0.9992, 0.6649], ["Al", 0.6292, 0.2188, 0.8203], ["N", 0.9228, 0.4476, 0.787], ["N", 0.7518, 0.1713, 0.7981], ["Al", 0.7374, 0.2897, 0.7669], ["O", 0.4911, 0.457, 0.8647], ["Al", 0.9723, 0.2096, 0.887], ["Al", 0.9329, 0.584, 0.9391], ["Al", 0.46, 0.3125, 0.7696], ["N", 0.3436, 0.8016, 0.9122], ["O", 0.6191, 0.6314, 0.8148], ["N", 0.0184, 0.6827, 0.7598], ["Al", 0.3615, 0.0066, 0.9458], ["Al", 0.6466, 0.1804, 0.9487], ["Al", 0.5494, 0.4557, 0.8284], ["O", 0.6822, 0.3325, 0.64], ["Al", 0.4884, 0.6933, 0.8248], ["Al", 0.2307, 0.146, 0.7166], ["Al", 0.0495, 0.8635, 0.944], ["O", 0.3187, 0.1648, 0.7521], ["O", 0.3569, 0.3076, 0.6988], ["Al", 0.5038, 0.8458, 0.9383], ["Al", 0.2447, 0.0797, 0.8853], ["O", 0.1294, 0.7959, 0.8555], ["O", 0.1493, 0.8245, 0.6443], ["B", 0.2043, 0.0383, 0.7644], ["Al", 0.2041, 0.6031, 0.7215], ["O", 0.444, 0.6642, 0.7627], ["O", 0.0512, 0.2743, 0.8195], ["Al", 0.1544, 0.9843, 0.6592], ["Al", 0.7409, 0.3122, 0.7102], ["O", 0.4469, 0.0822, 0.8206], ["O", 0.694, 0.1664, 0.7371], ["N", 0.1254, 0.5335, 0.6877], ["N", 0.2219, 0.7858, 0.8055], ["N", 0.1471, 0.298, 0.8705], ["Al", 0.2881, 0.5263, 0.7775], ["N", 0.1649, 0.3388, 0.9563], ["Al", 0.7042, 0.8988, 0.8786], ["N", 0.2611, 0.3859, 0.7529], ["Al", 0.3911, 0.4507, 0.7235], ["N", 0.8897, 0.7019, 0.9559], ["O", 0.8821, 0.0568, 0.8646], ["Al", 0.5661, 0.6503, 0.6736], ["Al", 0.4349, 0.0438, 0.683], ["Al", 0.5643, 0.6282, 0.8839], ["Al", 0.8735, 0.7734, 0.6718], ["N", 0.298, 0.2319, 0.9126], ["Al", 0.7854, 0.0301, 0.9361], ["Al", 0.0234, 0.5216, 0.8805], ["O", 0.2241, 0.7692, 0.7221], ["O", 0.0015, 0.5004, 0.6421], ["Al", 0.5301, 0.0686, 0.8905], ["O", 0.353, 0.0042, 0.8793], ["Al", 0.3109, 0.1319, 0.8191], ["Al", 0.2768, 0.5391, 0.6698], ["N", 0.0933, 0.1936, 0.7193], ["O", 0.3453, 0.1441, 0.9643], ["Al", 0.6728, 0.1775, 0.6548], ["Al", 0.709, 0.5378, 0.7272], ["Al", 0.8671, 0.5308, 0.8167], ["O", 0.1352, 0.9352, 0.9097], ["Al", 0.4112, 0.9261, 0.8004], ["B", 0.7776, 0.2652, 0.8759], ["O", 0.1192, 0.9604, 0.7413], ["O", 0.5986, 0.1976, 0.6878], ["Al", 0.1401, 0.1752, 0.9377], ["Al", 0.4892, 0.8541, 0.6626], ["Al", 0.9434, 0.2875, 0.7929], ["Al", 0.2054, 0.688, 0.9409], ["N", 0.359, 0.67, 0.9587], ["O", 0.8036, 0.6383, 0.6452], ["Al", 0.1082, 0.863, 0.8201], ["Al", 0.5548, 0.9817, 0.736], ["N", 0.201, 0.8451, 0.959], ["Al", 0.1428, 0.8623, 0.7139], ["Al", 0.1361, 0.6611, 0.659], ["B", 0.1252, 0.2809, 0.7438], ["Al", 0.3233, 0.3738, 0.8875], ["N", 0.6421, 0.826, 0.6521], ["O", 0.4612, 0.4403, 0.9585], ["O", 0.4871, 0.9249, 0.6988], ["N", 0.8005, 0.7226, 0.7544], ["Al", 0.1986, 0.826, 0.8911], ["Al", 0.4592, 0.2827, 0.9403], ["Al", 0.3294, 0.3224, 0.6617], ["N", 0.3184, 0.5386, 0.8162], ["Al", 0.3483, 0.5044, 0.9446], ["O", 0.9128, 0.716, 0.8136], ["Al", 0.0014, 0.3609, 0.6669], ["O", 0.9753, 0.532, 0.8438], ["Al", 0.6726, 0.4674, 0.658], ["N", 0.9005, 0.3307, 0.8909], ["N", 0.2605, 0.0202, 0.6924], ["Al", 0.7462, 0.8412, 0.7285], ["N", 0.4118, 0.5884, 0.6977], ["N", 0.0576, 0.6477, 0.9096], ["N", 0.9676, 0.9522, 0.6514], ["N", 0.4092, 0.931, 0.7611], ["O", 0.5086, 0.9962, 0.963], ["N", 0.3233, 0.6983, 0.6476], ["O", 0.6458, 0.3311, 0.9622], ["O", 0.051, 0.0161, 0.9594], ["N", 0.532, 0.848, 0.8024], ["Al", 0.1845, 0.4297, 0.8412], ["Al", 0.1639, 0.6727, 0.8367], ["Al", 0.9949, 0.3348, 0.9501], ["O", 0.6897, 0.4178, 0.8275], ["O", 0.7216, 0.4638, 0.6933], ["O", 0.5878, 0.2751, 0.782], ["B", 0.5258, 0.7972, 0.7716], ["N", 0.1778, 0.0756, 0.8482], ["N", 0.5251, 0.754, 0.863], ["N", 0.6581, 0.1914, 0.862], ["N", 0.3958, 0.5466, 0.9063], ["N", 0.1806, 0.0112, 0.7934], ["Al", 0.23, 0.7776, 0.7635], ["O", 0.7148, 0.6983, 0.6987], ["Al", 0.0527, 0.1385, 0.8431], ["O", 0.9677, 0.1331, 0.9212], ["N", 0.5035, 0.0161, 0.6464], ["Al", 0.7864, 0.7562, 0.7984], ["N", 0.8382, 0.1703, 0.6483], ["O", 0.5365, 0.4534, 0.7429], ["Al", 0.715, 0.9869, 0.7924], ["O", 0.9967, 0.7679, 0.693], ["N", 0.1845, 0.3626, 0.6511], ["O", 0.6719, 0.8767, 0.9577], ["B", 0.0256, 0.5569, 0.7685], ["Al", 0.3617, 0.6798, 0.8861], ["O", 0.8279, 0.9275, 0.8042], ["N", 0.2004, 0.5788, 0.8654], ["O", 0.9892, 0.2522, 0.7573], ["N", 0.8161, 0.187, 0.9584], ["N", 0.8121, 0.9876, 0.704], ["Al", 0.9131, 0.1624, 0.7198], ["O", 0.7688, 0.4233, 0.7406]]}, "definitions": "The barrier for holes is the channel's valence edge less the insulator's, and that for electrons is the insulator's conduction edge less the channel's. By our own rule, the glass's valence edge passes over one filled level for every 20 anions, which in oxides usually puts it 0.2 to 0.7 eV under the highest, and with nitrogen can put it further. Its conduction edge passes over up to as many empty levels that are spread over fewer than ten atoms.", "run_times": ["r²SCAN and HSE06 on the channel's crystal (4 atoms): 11 s on 16 vCPUs (Intel Xeon).", "melt, quench and vibrations of the glass with PET-MAD, 6 runs (132 atoms): 3,416 to 4,299 s each on 4 vCPUs (AMD EPYC).", "r²SCAN relaxation of the glass in the DFT code, 6 runs (132 atoms): 157 to 301 s each on 16 vCPUs (AMD EPYC, Intel Xeon).", "levels of the glass in the DFT code, once with HSE06 and twice with dielectric-dependent PBE0, 6 runs (132 atoms): 135 to 300 s each on 16 vCPUs (AMD EPYC, Intel Xeon).", "melt and quench of the insulator on the channel with PET-MAD, 10 runs (316 atoms): 812 to 3,487 s each on 16 vCPUs (AMD EPYC, Intel Xeon).", "r²SCAN relaxation of the stack in the DFT code, 10 runs (406 atoms): 387 to 1,440 s each on 16 vCPUs (AMD EPYC, Intel Xeon)."]}